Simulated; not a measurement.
{"formula": "K2Sr2NpO6", "space_group": "C2/m", "property": "effective masses", "method": {"name": "r²SCAN without spin–orbit coupling or phonons, as the bare bands' conductivity masses, averaged over each edge's carriers at 300 K", "program": "The DFT code and BoltzTraP2 26.3.1"}, "notes": ["A carrier's mass is the harmonic mean over directions.", "The distance to the next band is the least at one k-point, among the states within 0.1 eV of the edge.", "A density-of-states mass is that of one band with both spins which would hold as many carriers.", "The moments are held in their order, which a real crystal may have lost at 300 K. Another order, even of nearly the same energy, can halve or double a heavy mass.", "Values are capped at 50 mₑ. A heavier mass is only rough, and the interpolation's noise can make it far too light.", "In reality an actinide's 5f bands are much changed by spin–orbit coupling and by correlation, which are left out, so the figures for any edge that is made of them are only a rough guide.", "Coordinates of k are in the reciprocal axes of the conventional cell.", "The remaining notes are on the crystal's structure and ground state.", "A partly filled 5f shell has several states in r²SCAN, and a calculation can end in one that is up to 0.1 eV per atom above the lowest, with another gap and another ranking of the magnetic orders.", "The ground state's moments on neptunium are the spins alone, without the orbital moments that spin–orbit coupling brings. The real moments on neptunium, and their order, may be quite different, or they may vanish.", "r²SCAN puts the filled 5f levels of neptunium too high and the empty ones too low, so the real gap may be much wider than r²SCAN's, as it was by 1.5 to 2 eV in our tests of three dioxides.", "With spin–orbit coupling a gap in r²SCAN is usually too narrow, so it needn't be nearer the real one than the gap without.", "r²SCAN can choose the wrong magnetic order, or give one to a crystal that really has none."], "caution": "Some of these results are doubtful; see the notes after them.", "values": {"electron_mass_mₑ": 28, "electron_masses_by_direction_mₑ": {"along a": 17, "along b": 32, "normal to the ab plane": "over 50"}, "electron_density_of_states_mass_mₑ": 10, "effective_density_of_conduction_states_at_300_K_per_cm3": 8.4e+20, "conduction_bottom_at": "zone-boundary point k = (0, 1, 0)", "distance_to_the_next_conduction_band_of_its_spin_eV": 0.0, "distance_to_the_conduction_bottom_of_the_other_spin_eV": 0.09, "hole_mass_mₑ": "over 50", "hole_masses_by_direction_mₑ": {"at 6° from a": "over 50", "at 6° from the normal to the ab plane": "over 50", "along b": "over 50"}, "hole_density_of_states_mass_mₑ": 31, "effective_density_of_valence_states_at_300_K_per_cm3": 4.3e+21, "valence_top_at": "Γ", "distance_to_the_next_valence_band_of_its_spin_eV": 0.98, "distance_to_the_valence_top_of_the_other_spin_eV": 0.89}, "structure": {"cell": {"a": 6.314, "b": 10.595, "c": 6.558, "beta": 107.85}, "sites": [["K", "4g", 0, 0.1675, 0], ["Sr", "4h", 0, 0.3375, 0.5], ["Np", "2c", 0, 0, 0.5], ["O", "4i", 0.2131, 0, 0.3154], ["O", "8j", 0.1949, 0.1457, 0.6787]], "relaxed_in": "r²SCAN", "starting_structure": "a calculated one from the Alexandria database"}, "ground_state": {"method": "r²SCAN", "program": "dft", "energy_above_hull_meV_per_atom": 25, "magnetic_order": "ferromagnetic", "kind_of_order_is_decided_in_this_method": false}, "notes_on_the_results": {"notes": ["Electrons, whose edge lies at the zone-boundary point k = (0, 1, 0): 17.1 mₑ along a, 32.2 along b and 54 normal to the ab plane, with a harmonic mean of 27.7. Their density-of-states mass, that of one band with both spins which would hold as many carriers as all their valleys do, is 10.3 mₑ. At the edge's own wavevector, the next band of its spin lies 0.13 eV higher. Among the states within 0.1 eV of the edge, that vertical distance falls to zero. The other spin's edge lies about 0.09 eV higher.", "The valence band comes within 0.02 eV of its top at the zone-boundary point k = (0, 1, 0) too.", "Holes, whose edge lies at Γ: 4700 mₑ at 6° from a, 17000 at 6° from the normal to the ab plane and 26000 along b, with a harmonic mean of 9700. Their band comes within 0.02 eV of that edge at the zone-boundary point k = (0, 1, 0), where the gap counts as direct. Their density-of-states mass, that of one band with both spins which would hold as many carriers as all their valleys do, is 30.8 mₑ. At the edge's own wavevector, the next band of its spin lies 1.03 eV lower. Among the states within 0.1 eV of the edge, that vertical distance falls to about 0.98 eV. The other spin's edge lies about 0.89 eV lower.", "HSE06 puts the valence top at zone-boundary point k = (0, 0, 0.5), so the holes' masses may differ from these.", "The gap of these bands, 2.25 eV, is well under HSE06's, 4.33, so their edges may be other states than the real ones, or have other shapes.", "The remaining notes are on the crystal's structure and ground state.", "The magnetic order is undecided, since the lowest states are too close to rank with confidence."], "on_the_method": {"known_error": "We have no test on magnets or on bands as narrow as its electrons' and holes', whose masses depend strongly on the functional, and whose real carriers often hop as small polarons."}}, "run_times": {"this_property": ["r²SCAN single point with band energies, 5 runs (11 atoms, 192 k-points, spin-polarised): from 13 s (bands at 84 k-points) to 49 s (bands at 320 k-points) on 16 vCPUs, summing to 2.9 min.", "BoltzTraP2, band interpolation and Boltzmann transport (11 atoms, 9 bands, 132 irreducible k-points): 5 s on 4 vCPUs (AMD EPYC).", "Together these used 46 vCPU-minutes."]}}